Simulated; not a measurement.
{"formula": "BiGaV2O8", "space_group": "P-3m1", "property": "Bader charges", "method": {"name": "r²SCAN, with Bader's analysis of the density", "program": "our DFT code", "known_error": "In our tests on over 100 crystals, our DFT code's and VASP's mean charges of an element differed by 0.01 e in the median, and by about 0.3 e at most, in perchlorates, where our DFT code's match a calculation with all the electrons."}, "notes": ["Sites are numbered by element in the order of the structure's list, and are given only where an element's atoms differ by 0.05 e or more.", "A Bader charge is not an oxidation state: in a salt it's usually smaller, and in an alloy it also counts how the atoms share the space.", "Our own script averages the atoms' charges, and gives any maximum of the density on a bond between two like atoms of a non-metal or metalloid to those atoms.", "The values leave out spin–orbit coupling.", "The remaining notes are on the crystal's structure and ground state.", "With spin–orbit coupling a gap in r²SCAN is usually too narrow, so it needn't be nearer the real one than the gap without."], "values": {"mean_charges_e": {"Bi": 2.1, "Ga": 2.09, "V": 2.27, "O": -1.09}, "charges_of_unlike_sites_e": {"O1": -0.93, "O2": -1.15}, "mean_basin_volumes_Å3": {"Bi": 17.5, "Ga": 6.9, "V": 7.6, "O": 15.5}}, "structure": {"cell": {"a": 5.525, "c": 6.265}, "sites": [["Bi", "1a", 0, 0, 0], ["Ga", "1b", 0, 0, 0.5], ["V", "2d", "1/3", "2/3", 0.2249], ["O", "2d", "1/3", "2/3", 0.9656], ["O", "6i", 0.1581, 0.8419, 0.3005]], "relaxed_in": "r²SCAN", "starting_structure": "a calculated one from the Alexandria database"}, "ground_state": {"method": "r²SCAN", "program": "our DFT code", "energy_above_hull_meV_per_atom": 78, "magnetic_order": "none"}, "notes_on_the_results": {"notes": ["The remaining notes are on the crystal's structure and ground state.", "Without spin–orbit coupling, a wide gap in r²SCAN of an oxide of Bi is typically within about 10% of the measured edge of absorption."]}, "run_times": {"this_property": ["Our DFT code, r²SCAN single point with Bader charges (12 atoms, 288 k-points): 15 s on 4 vCPUs (AMD EPYC)."]}}